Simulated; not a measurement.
{"material": "LaH₂ on CdTe(110)", "family": "metallic compounds on III–V and II–VI semiconductors", "design": {"semiconductor": "CdTe", "face": "(110)", "contact": "LaH2"}, "name": "LaH₂ on CdTe(110)", "semiconductor": "CdTe", "semiconductor_face": "(110)", "contact": "LaH2", "contact_structure": "relaxed from COD 1538926", "contact_space_group": "Fm-3m", "spin": "none, so any magnetic order is left out", "terminating_element": null, "segregated_element": null, "method": "Periodic cells of alternating semiconductor and contact, each with two interfaces and its own orientation of the contact, which takes the strain. The learned potential PET-MAD chose each cell's endings and arrangement. Our DFT code then relaxed all but the semiconductor's middle in r²SCAN (PAW, 480 eV). A barrier joins r²SCAN's Fermi level to the bulk's HSE06 band edges through the electrostatic potential in that middle, with spin–orbit coupling in the valence edge. It and the interface energy are means of the cell's two interfaces. The interface energy is against the bulk semiconductor and the strained contact, whose strain energy is the learned potential's, at the chemical potentials given, which are in the middle of any range that is left free, and against the pure element for any added atoms. That with no reservoir has each cell at the potentials that favour it least, of those that the two crystals allow. A relaxation has settled once its forces are under 0.12 eV/Å and the next step promises under 0.03 eV, or once they are under 0.35 eV/Å and two steps have gained under 0.03 eV.", "check_against_measurements": {"summary": "This method failed its comparison with measurements on such contacts. Against 47 published barriers of cleanly laid contacts on III–V crystals, nearly all pure metals and two on an antimony-covered face, it was 0.30 eV off (root mean square), and 0.19 eV too low on average. The difference between two contacts on one crystal was 0.22 eV off, which is worse than the 0.17 eV of predicting none, though the difference between two semiconductors under one metal did beat that. These compounds, the ordered alloys and interface energies are unchecked. So these values are this method's, and aren't known to be a real contact's.", "properties": {}}, "notes": ["every interface is clean and at 0 K; the search lets the outer 3 to 4 Å of each crystal mix, which for a reactive metal can take up most or all of the contact, as that may be only 11 Å thick", "the search is short and can miss the lowest arrangement, and the barriers have no image lowering or band bending", "the k-mesh is shifted to leave out the zone's centre, so states at a band's very edge aren't sampled; a negative barrier means that the Fermi level lies in the band, and its size is rough", "VASP supplied the band edges' small steps from the k-mesh to the true extrema, and the spin–orbit shift", "the comparison with measurements above has no II–VI crystal; in a separate one, electron barriers on ZnS, ZnTe and CdTe were nearly 0.4 eV too low"], "caution": "Some of these results are doubtful; see the notes after them.", "electron_barrier_eV": 0.05, "hole_barrier_eV": 1.2, "hse06_band_gap_eV": 1.24, "interface_energy_J_per_m2": -0.73, "interface_energy_with_no_reservoir_J_per_m2": -0.05, "values_are": "means over the cells", "cells_without_a_result": 0, "barrier_standard_error_eV": 0.23, "barrier_standard_error_is": "from these cells' scatter", "chemical_potentials_against_the_elements_eV": {"Cd": -0.57, "Te": -0.57, "La": -1.11, "H": -0.56}, "cells": [{"contact_face": "(110)", "contact_strains_percent": [0.3, 0.3], "area_angstrom2": 91.3, "formula": "H49Cd27La26Te35", "electron_barrier_eV": -0.37, "hole_barrier_eV": 1.61, "interface_energy_J_per_m2": -0.7, "rough_electron_barriers_at_the_semiconductors_upper_and_lower_faces_from_the_field_in_its_middle_eV": [-0.61, -0.13], "k_mesh": [4, 2, 1], "largest_force_eV_per_angstrom": 0.112, "relaxation_settled": true, "thickest_mixed_layer_angstrom": 3.1, "contact_atoms": 75, "contact_atoms_over_3.6_angstrom_from_the_semiconductors": 33, "structure_from_the_learned_potential": {"lattice_angstrom": [[4.639, 6.561, 0.0], [-9.278, 6.561, 0.0], [1.081, -2.685, 36.521]], "species": ["H", "H", "H", "La", "H", "H", "H", "La", "La", "La", "H", "H", "H", "Te", "H", "H", "H", "La", "La", "La", "Te", "Te", "Te", "Te", "Te", "Cd", "Cd", "Te", "Cd", "Te", "Te", "Te", "Cd", "Cd", "Cd", "Te", "Te", "Te", "Cd", "Cd", "Cd", "Te", "Te", "Te", "Cd", "Cd", "Cd", "Te", "Te", "Te", "Cd", "Cd", "Cd", "Te", "Te", "Te", "Cd", "Cd", "Cd", "Te", "Te", "Te", "Cd", "Cd", "Cd", "Te", "Te", "Te", "Cd", "Cd", "Cd", "Cd", "Cd", "Te", "Te", "Te", "La", "Cd", "Te", "Te", "La", "H", "La", "H", "Te", "Te", "H", "H", "La", "H", "La", "H", "La", "La", "H", "H", "H", "H", "H", "H", "H", "La", "La", "La", "La", "H", "H", "H", "H", "H", "H", "H", "H", "La", "La", "La", "La", "H", "H", "H", "H", "H", "H", "H", "H", "La", "La", "La", "La", "H", "H", "H", "H", "H", "H", "H", "H"], "cartesian_positions_angstrom": [[-2.984, 11.74, -15.679], [2.495, 7.932, -15.592], [0.696, 4.242, -14.768], [-5.996, 6.485, -14.537], [-5.933, 8.89, -14.186], [-3.671, 7.357, -14.356], [-1.306, 5.796, -14.368], [-1.402, 3.313, -14.274], [1.1, 6.472, -14.295], [-3.725, 9.901, -14.34], [-1.268, 10.603, -14.216], [0.909, 8.973, -14.124], [3.2, 4.895, -14.808], [0.344, 0.848, -13.424], [-2.237, 8.802, -12.899], [-2.918, 4.285, -12.731], [-0.285, 7.482, -12.697], [-2.388, 6.565, -12.298], [-0.252, 9.688, -12.105], [-6.883, 9.177, -11.727], [0.142, 4.734, -11.568], [-5.43, 6.172, -11.468], [-4.308, 10.803, -11.338], [-2.377, 1.727, -9.724], [-2.048, 8.231, -9.414], [4.472, 6.408, -9.48], [0.206, 6.48, -9.124], [-7.206, 8.185, -8.814], [-4.607, 7.039, -8.771], [-4.552, 4.888, -6.975], [-4.655, 11.512, -7.004], [-0.135, 4.879, -6.904], [-2.301, 9.915, -6.914], [-7.011, 10.059, -6.7], [-2.336, 3.032, -7.147], [-2.32, 8.201, -4.639], [-6.959, 8.201, -4.639], [-2.32, 1.64, -4.639], [-4.639, 6.561, -4.639], [-9.278, 6.561, -4.639], [0.0, 6.561, -4.639], [-4.639, 4.92, -2.32], [-4.639, 11.481, -2.32], [0.0, 4.92, -2.32], [-2.32, 9.841, -2.32], [-6.959, 9.841, -2.32], [-2.32, 3.28, -2.32], [-2.32, 8.201, 0.0], [-6.959, 8.201, 0.0], [-2.32, 1.64, 0.0], [-4.639, 6.561, 0.0], [-9.278, 6.561, 0.0], [0.0, 6.561, 0.0], [-4.639, 4.92, 2.32], [-4.639, 11.481, 2.32], [0.0, 4.92, 2.32], [-2.32, 9.841, 2.32], [-6.959, 9.841, 2.32], [-2.32, 3.28, 2.32], [-2.32, 8.201, 4.639], [-6.959, 8.201, 4.639], [-2.32, 1.64, 4.639], [-4.639, 6.561, 4.639], [-9.278, 6.561, 4.639], [0.0, 6.561, 4.639], [-4.631, 5.026, 7.057], [-4.59, 11.509, 7.004], [0.021, 5.023, 7.068], [-2.264, 9.829, 6.938], [-6.956, 9.85, 6.928], [-2.285, 3.419, 6.714], [0.021, 0.463, 8.923], [-4.734, 6.913, 9.19], [-2.159, 8.157, 9.324], [-6.956, 8.535, 9.489], [-2.387, 1.88, 9.114], [-1.554, 4.925, 9.939], [1.588, 4.832, 10.349], [-4.397, 4.824, 11.502], [-5.086, 12.279, 11.542], [-2.739, 10.235, 11.683], [-0.986, 6.347, 11.728], [0.963, 7.73, 12.069], [-1.209, 8.671, 12.904], [-0.813, 3.292, 12.862], [-4.644, 8.468, 13.319], [-2.481, 11.068, 13.993], [2.108, 6.385, 13.991], [-2.324, 6.378, 13.687], [-3.521, 1.95, 14.261], [-7.038, 10.441, 13.791], [-0.085, 6.673, 13.942], [-4.932, 3.751, 14.558], [-9.533, 7.078, 14.438], [-5.032, 11.37, 14.496], [-7.427, 8.092, 14.297], [-4.328, 5.942, 15.062], [-2.832, 4.458, 14.701], [-1.486, 8.895, 16.252], [0.508, 2.082, 16.36], [3.091, 5.815, 16.333], [-3.69, 10.295, 16.017], [0.906, 7.01, 16.042], [-6.016, 7.17, 16.009], [-1.353, 3.711, 16.238], [-6.098, 9.632, 16.005], [-1.451, 6.151, 16.02], [-8.249, 6.176, 16.245], [-3.665, 2.917, 16.397], [-1.613, 1.417, 16.189], [-6.138, 4.752, 16.348], [0.911, 4.587, 15.867], [-3.948, 8.049, 16.517], [-2.531, 7.099, 18.07], [-7.279, 10.414, 17.973], [-4.946, 3.746, 18.208], [-9.589, 7.105, 18.093], [-4.887, 6.26, 18.119], [-0.254, 2.986, 18.288], [-2.651, 9.584, 18.218], [2.01, 6.288, 18.262], [-4.897, 11.143, 18.105], [-0.211, 7.841, 18.223], [-7.158, 7.91, 18.15], [-2.617, 4.654, 18.132], [-1.428, 3.861, 20.145], [-6.054, 7.147, 20.242], [0.93, 7.045, 20.22], [-3.86, 10.343, 20.156], [-3.707, 2.924, 20.118], [-8.365, 6.323, 20.046], [-1.42, 6.328, 20.195], [-6.18, 9.567, 19.942], [-3.763, 7.837, 19.982], [0.945, 4.589, 20.216], [-6.131, 4.732, 20.078], [-1.407, 1.377, 20.183]]}, "structure_relaxed_in_r2scan": {"lattice_angstrom": [[4.639, 6.561, 0.0], [-9.278, 6.561, 0.0], [1.054, -2.695, 36.52]], "species": ["H", "H", "H", "La", "H", "H", "H", "La", "La", "La", "H", "H", "H", "Te", "H", "H", "H", "La", "La", "La", "Te", "Te", "Te", "Te", "Te", "Cd", "Cd", "Te", "Cd", "Te", "Te", "Te", "Cd", "Cd", "Cd", "Te", "Te", "Te", "Cd", "Cd", "Cd", "Te", "Te", "Te", "Cd", "Cd", "Cd", "Te", "Te", "Te", "Cd", "Cd", "Cd", "Te", "Te", "Te", "Cd", "Cd", "Cd", "Te", "Te", "Te", "Cd", "Cd", "Cd", "Te", "Te", "Te", "Cd", "Cd", "Cd", "Cd", "Cd", "Te", "Te", "Te", "La", "Cd", "Te", "Te", "La", "H", "La", "H", "Te", "Te", "H", "H", "La", "H", "La", "H", "La", "La", "H", "H", "H", "H", "H", "H", "H", "La", "La", "La", "La", "H", "H", "H", "H", "H", "H", "H", "H", "La", "La", "La", "La", "H", "H", "H", "H", "H", "H", "H", "H", "La", "La", "La", "La", "H", "H", "H", "H", "H", "H", "H", "H"], "cartesian_positions_angstrom": [[-2.987, 11.76, -15.666], [2.445, 7.992, -15.73], [0.804, 4.176, -14.63], [-5.953, 6.493, -14.59], [-5.942, 8.882, -14.11], [-3.632, 7.383, -14.322], [-1.247, 5.787, -14.361], [-1.363, 3.35, -14.31], [1.16, 6.434, -14.302], [-3.746, 9.946, -14.352], [-1.256, 10.594, -14.263], [0.976, 8.974, -14.141], [3.232, 4.882, -14.761], [0.295, 0.776, -13.412], [-2.256, 8.856, -12.886], [-2.851, 4.264, -12.704], [-0.281, 7.506, -12.783], [-2.378, 6.589, -12.362], [-0.208, 9.701, -12.218], [-6.945, 9.201, -11.812], [0.141, 4.785, -11.51], [-5.437, 6.181, -11.506], [-4.359, 10.747, -11.229], [-2.364, 1.715, -9.663], [-2.061, 8.239, -9.388], [4.458, 6.389, -9.507], [0.173, 6.491, -9.131], [-7.208, 8.149, -8.837], [-4.608, 7.006, -8.871], [-4.562, 4.901, -6.963], [-4.643, 11.506, -6.973], [-0.117, 4.876, -6.876], [-2.299, 9.887, -6.974], [-6.996, 10.026, -6.776], [-2.34, 3.057, -7.156], [-2.32, 8.201, -4.639], [-6.959, 8.201, -4.639], [-2.32, 1.64, -4.639], [-4.639, 6.561, -4.639], [-9.278, 6.561, -4.639], [0.0, 6.561, -4.639], [-4.639, 4.92, -2.32], [-4.639, 11.481, -2.32], [0.0, 4.92, -2.32], [-2.32, 9.841, -2.32], [-6.959, 9.841, -2.32], [-2.32, 3.28, -2.32], [-2.32, 8.201, 0.0], [-6.959, 8.201, 0.0], [-2.32, 1.64, 0.0], [-4.639, 6.561, 0.0], [-9.278, 6.561, 0.0], [0.0, 6.561, 0.0], [-4.639, 4.92, 2.32], [-4.639, 11.481, 2.32], [0.0, 4.92, 2.32], [-2.32, 9.841, 2.32], [-6.959, 9.841, 2.32], [-2.32, 3.28, 2.32], [-2.32, 8.201, 4.639], [-6.959, 8.201, 4.639], [-2.32, 1.64, 4.639], [-4.639, 6.561, 4.639], [-9.278, 6.561, 4.639], [0.0, 6.561, 4.639], [-4.653, 5.032, 7.017], [-4.593, 11.525, 6.995], [0.023, 5.052, 7.077], [-2.264, 9.817, 6.973], [-6.978, 9.897, 6.896], [-2.289, 3.444, 6.746], [-0.025, 0.487, 8.95], [-4.677, 6.869, 9.262], [-2.122, 8.141, 9.304], [-6.935, 8.513, 9.375], [-2.415, 1.91, 9.13], [-1.498, 4.926, 10.071], [1.654, 4.729, 10.389], [-4.368, 4.896, 11.474], [-5.125, 12.32, 11.527], [-2.726, 10.28, 11.656], [-1.02, 6.394, 11.851], [0.975, 7.675, 12.144], [-1.171, 8.76, 12.838], [-0.805, 3.307, 12.913], [-4.749, 8.561, 13.212], [-2.458, 10.985, 13.924], [2.074, 6.464, 13.924], [-2.385, 6.643, 13.939], [-3.501, 1.943, 14.253], [-7.054, 10.544, 14.088], [-0.092, 6.712, 13.991], [-4.864, 3.795, 14.504], [-9.512, 7.082, 14.453], [-4.946, 11.366, 14.501], [-7.455, 8.164, 14.434], [-4.522, 5.997, 14.784], [-2.809, 4.618, 14.776], [-1.538, 8.624, 15.647], [0.58, 2.068, 16.39], [2.899, 5.599, 15.972], [-3.625, 10.205, 16.038], [0.878, 7.042, 16.13], [-6.002, 7.14, 16.117], [-1.412, 3.729, 16.31], [-6.055, 9.594, 16.043], [-1.408, 6.128, 16.116], [-8.262, 6.134, 16.219], [-3.707, 2.919, 16.412], [-1.589, 1.372, 16.216], [-6.104, 4.68, 16.343], [0.809, 4.593, 15.994], [-3.764, 7.846, 16.26], [-2.606, 7.018, 18.148], [-7.267, 10.32, 18.015], [-4.912, 3.821, 18.277], [-9.511, 7.098, 18.16], [-4.92, 6.26, 18.132], [-0.25, 2.958, 18.339], [-2.591, 9.523, 18.152], [2.076, 6.23, 18.228], [-4.908, 11.157, 18.064], [-0.257, 7.861, 18.224], [-7.206, 7.879, 18.214], [-2.601, 4.6, 18.187], [-1.4, 3.842, 20.194], [-6.07, 7.15, 20.193], [0.968, 7.022, 20.182], [-3.838, 10.357, 20.076], [-3.667, 2.897, 20.136], [-8.368, 6.324, 20.112], [-1.392, 6.326, 20.254], [-6.173, 9.552, 19.967], [-3.792, 7.874, 20.003], [0.971, 4.556, 20.256], [-6.169, 4.734, 20.099], [-1.367, 1.377, 20.179]]}}, {"contact_face": "(110)", "contact_strains_percent": [-5.5, -5.5], "area_angstrom2": 60.9, "formula": "H37Cd18La20Te24", "electron_barrier_eV": 0.1, "hole_barrier_eV": 1.15, "interface_energy_J_per_m2": -0.86, "rough_electron_barriers_at_the_semiconductors_upper_and_lower_faces_from_the_field_in_its_middle_eV": [-0.13, 0.32], "k_mesh": [4, 4, 1], "largest_force_eV_per_angstrom": 0.095, "relaxation_settled": true, "thickest_mixed_layer_angstrom": 4.2, "contact_atoms": 57, "contact_atoms_over_3.6_angstrom_from_the_semiconductors": 30, "structure_from_the_learned_potential": {"lattice_angstrom": [[0.0, 6.561, 0.0], [-9.278, 0.0, 0.0], [-2.092, 2.514, 37.836]], "species": ["H", "H", "H", "H", "H", "H", "La", "H", "H", "La", "La", "Te", "H", "H", "La", "Te", "Te", "La", "Te", "La", "Te", "Cd", "Cd", "Te", "Te", "Cd", "Cd", "Te", "Te", "Cd", "Cd", "Te", "Te", "Cd", "Cd", "Te", "Te", "Cd", "Cd", "Te", "Te", "Cd", "Cd", "Te", "Te", "Cd", "Cd", "Te", "Te", "Cd", "Cd", "Cd", "Te", "Cd", "Te", "Te", "Te", "La", "La", "H", "Te", "H", "H", "H", "La", "La", "La", "H", "H", "H", "H", "H", "H", "H", "H", "La", "La", "La", "H", "H", "H", "H", "H", "H", "La", "La", "La", "H", "H", "H", "H", "H", "H", "La", "La", "La", "H", "H", "H"], "cartesian_positions_angstrom": [[-0.557, 2.926, -16.476], [-4.152, 1.387, -15.919], [-6.309, 4.483, -15.772], [-7.332, 6.212, -15.888], [-0.634, 6.555, -15.377], [-3.85, 4.076, -15.359], [-8.496, 4.434, -15.287], [-1.572, 4.406, -15.043], [-2.885, 6.364, -14.941], [-2.176, 2.134, -14.926], [-5.269, 6.174, -14.846], [-6.979, 2.066, -14.294], [-0.589, 3.421, -13.459], [-0.892, 1.19, -13.101], [-1.597, 5.6, -12.98], [-3.964, 0.86, -12.185], [-7.719, 5.466, -12.168], [-8.774, 2.274, -11.612], [-2.258, 3.898, -10.492], [-5.214, 5.376, -10.121], [-6.347, 2.105, -9.447], [-0.871, 6.425, -9.47], [-3.195, 1.501, -8.901], [-4.639, 5.003, -7.006], [0.016, 4.996, -7.04], [-2.281, 3.368, -6.866], [-6.971, 3.283, -6.912], [-2.32, 1.64, -4.639], [-6.959, 1.64, -4.639], [0.0, 0.0, -4.639], [-4.639, 0.0, -4.639], [0.0, 4.92, -2.32], [-4.639, 4.92, -2.32], [-6.959, 3.28, -2.32], [-2.32, 3.28, -2.32], [-6.959, 1.64, 0.0], [-2.32, 1.64, 0.0], [-4.639, 0.0, 0.0], [0.0, 0.0, 0.0], [-4.639, 4.92, 2.32], [0.0, 4.92, 2.32], [-2.32, 3.28, 2.32], [-6.959, 3.28, 2.32], [-2.32, 1.64, 4.639], [-6.959, 1.64, 4.639], [0.0, 0.0, 4.639], [-4.639, 0.0, 4.639], [0.073, 4.816, 6.91], [-4.736, 4.998, 6.996], [-6.861, 3.102, 7.09], [-2.417, 3.465, 6.774], [-9.26, 0.375, 8.695], [-2.32, 1.898, 9.109], [-4.462, 6.567, 9.365], [-6.907, 1.594, 9.652], [-4.453, 4.323, 11.291], [-0.901, 6.285, 11.572], [-7.139, 5.755, 12.112], [-1.466, 3.203, 12.024], [-8.355, 3.656, 12.518], [-4.736, 1.041, 13.414], [-6.653, 4.685, 14.257], [-0.561, 2.426, 14.154], [-1.936, 4.504, 14.203], [-7.484, 2.438, 14.452], [-4.306, 4.43, 14.579], [-1.392, 6.83, 14.619], [-8.186, 6.683, 14.269], [-2.791, 2.393, 15.049], [-2.975, 5.798, 16.062], [-5.824, 3.268, 15.984], [0.233, 1.325, 16.327], [-5.146, 5.621, 16.541], [-2.056, 1.288, 16.714], [-8.21, 3.486, 16.441], [-4.352, 1.317, 16.624], [-1.285, 3.453, 16.438], [-7.464, 5.688, 16.456], [-6.682, 1.293, 16.476], [-3.599, 3.528, 16.727], [-0.541, 5.661, 16.475], [-5.101, 2.369, 18.678], [-1.976, 4.53, 18.526], [-8.125, 6.656, 18.608], [-4.34, 4.628, 18.626], [-1.208, 6.778, 18.533], [-7.47, 2.372, 18.482], [-6.707, 4.62, 18.548], [-3.598, 6.867, 18.694], [-0.56, 2.5, 18.6], [-5.02, 5.619, 20.651], [-2.017, 1.317, 20.453], [-8.244, 3.459, 20.418], [-4.382, 1.328, 20.834], [-1.299, 3.579, 20.694], [-7.371, 5.59, 20.76], [-6.738, 1.387, 20.595], [-3.74, 3.582, 20.677], [-0.466, 5.808, 20.57]]}, "structure_relaxed_in_r2scan": {"lattice_angstrom": [[0.0, 6.561, 0.0], [-9.278, 0.0, 0.0], [-2.133, 2.489, 37.893]], "species": ["H", "H", "H", "H", "H", "H", "La", "H", "H", "La", "La", "Te", "H", "H", "La", "Te", "Te", "La", "Te", "La", "Te", "Cd", "Cd", "Te", "Te", "Cd", "Cd", "Te", "Te", "Cd", "Cd", "Te", "Te", "Cd", "Cd", "Te", "Te", "Cd", "Cd", "Te", "Te", "Cd", "Cd", "Te", "Te", "Cd", "Cd", "Te", "Te", "Cd", "Cd", "Cd", "Te", "Cd", "Te", "Te", "Te", "La", "La", "H", "Te", "H", "H", "H", "La", "La", "La", "H", "H", "H", "H", "H", "H", "H", "H", "La", "La", "La", "H", "H", "H", "H", "H", "H", "La", "La", "La", "H", "H", "H", "H", "H", "H", "La", "La", "La", "H", "H", "H"], "cartesian_positions_angstrom": [[-0.509, 2.938, -16.495], [-4.14, 1.48, -15.882], [-6.256, 4.466, -15.747], [-7.297, 6.22, -15.917], [-0.599, 6.592, -15.362], [-3.83, 4.077, -15.33], [-8.446, 4.46, -15.276], [-1.542, 4.453, -15.085], [-2.843, 6.408, -14.98], [-2.161, 2.174, -14.981], [-5.228, 6.221, -14.948], [-7.008, 2.042, -14.301], [-0.589, 3.47, -13.436], [-0.912, 1.254, -13.128], [-1.566, 5.665, -13.018], [-3.972, 0.858, -12.206], [-7.67, 5.49, -12.173], [-8.792, 2.319, -11.64], [-2.276, 3.966, -10.521], [-5.208, 5.392, -10.089], [-6.356, 2.125, -9.475], [-0.73, 6.479, -9.591], [-3.112, 1.481, -8.971], [-4.696, 4.982, -6.956], [-0.039, 4.968, -7.044], [-2.358, 3.338, -6.898], [-7.022, 3.268, -6.955], [-2.32, 1.64, -4.639], [-6.959, 1.64, -4.639], [0.0, 0.0, -4.639], [-4.639, 0.0, -4.639], [0.0, 4.92, -2.32], [-4.639, 4.92, -2.32], [-6.959, 3.28, -2.32], [-2.32, 3.28, -2.32], [-6.959, 1.64, 0.0], [-2.32, 1.64, 0.0], [-4.639, 0.0, 0.0], [0.0, 0.0, 0.0], [-4.639, 4.92, 2.32], [0.0, 4.92, 2.32], [-2.32, 3.28, 2.32], [-6.959, 3.28, 2.32], [-2.32, 1.64, 4.639], [-6.959, 1.64, 4.639], [0.0, 0.0, 4.639], [-4.639, 0.0, 4.639], [0.064, 4.82, 6.901], [-4.74, 5.018, 6.994], [-6.862, 3.112, 7.088], [-2.434, 3.464, 6.799], [-9.29, 0.334, 8.75], [-2.317, 1.899, 9.116], [-4.461, 6.57, 9.421], [-6.909, 1.59, 9.573], [-4.473, 4.325, 11.27], [-0.911, 6.28, 11.571], [-7.181, 5.726, 12.193], [-1.415, 3.236, 12.098], [-8.329, 3.639, 12.522], [-4.738, 1.013, 13.452], [-6.654, 4.7, 14.259], [-0.532, 2.453, 14.151], [-1.934, 4.532, 14.105], [-7.495, 2.464, 14.525], [-4.297, 4.383, 14.573], [-1.361, 6.824, 14.614], [-8.162, 6.692, 14.236], [-2.723, 2.449, 14.913], [-2.916, 5.712, 16.067], [-5.83, 3.313, 16.076], [0.277, 1.328, 16.336], [-5.124, 5.589, 16.49], [-2.038, 1.279, 16.7], [-8.23, 3.491, 16.486], [-4.359, 1.281, 16.706], [-1.302, 3.498, 16.507], [-7.466, 5.686, 16.533], [-6.685, 1.307, 16.493], [-3.621, 3.514, 16.725], [-0.532, 5.7, 16.508], [-5.114, 2.357, 18.734], [-1.982, 4.542, 18.556], [-8.144, 6.646, 18.641], [-4.368, 4.608, 18.651], [-1.214, 6.798, 18.579], [-7.488, 2.358, 18.566], [-6.731, 4.608, 18.566], [-3.601, 6.854, 18.746], [-0.571, 2.52, 18.624], [-5.014, 5.595, 20.698], [-2.005, 1.288, 20.524], [-8.19, 3.387, 20.594], [-4.378, 1.329, 20.797], [-1.277, 3.55, 20.704], [-7.384, 5.589, 20.757], [-6.742, 1.407, 20.659], [-3.767, 3.594, 20.715], [-0.478, 5.813, 20.632]]}}, {"contact_face": "(100)", "contact_strains_percent": [0.3, -5.5], "area_angstrom2": 91.3, "formula": "H48Cd34La30Te39", "electron_barrier_eV": 0.41, "hole_barrier_eV": 0.83, "interface_energy_J_per_m2": -0.64, "rough_electron_barriers_at_the_semiconductors_upper_and_lower_faces_from_the_field_in_its_middle_eV": [0.56, 0.26], "k_mesh": [4, 2, 1], "largest_force_eV_per_angstrom": 0.067, "relaxation_settled": true, "thickest_mixed_layer_angstrom": 0.0, "contact_atoms": 78, "contact_atoms_over_3.6_angstrom_from_the_semiconductors": 55, "structure_from_the_learned_potential": {"lattice_angstrom": [[4.639, 6.561, 0.0], [-9.278, 6.561, 0.0], [5.192, -0.413, 41.947]], "species": ["La", "La", "La", "La", "La", "La", "H", "H", "H", "H", "H", "H", "H", "H", "H", "H", "H", "H", "La", "La", "La", "La", "La", "La", "Te", "Te", "Te", "Te", "Te", "Te", "Cd", "Cd", "Cd", "Cd", "Te", "Cd", "Te", "Te", "Cd", "Te", "Te", "Te", "Cd", "Cd", "Cd", "Te", "Te", "Te", "Cd", "Cd", "Cd", "Te", "Te", "Te", "Cd", "Cd", "Cd", "Te", "Te", "Te", "Cd", "Cd", "Cd", "Te", "Te", "Te", "Cd", "Cd", "Cd", "Te", "Te", "Te", "Cd", "Cd", "Cd", "Te", "Te", "Te", "Cd", "Cd", "Cd", "Cd", "Te", "Cd", "Te", "Te", "Cd", "Cd", "Cd", "Cd", "Te", "Cd", "Te", "Te", "Te", "Te", "Te", "La", "La", "La", "La", "La", "La", "H", "H", "H", "H", "H", "H", "H", "H", "H", "H", "H", "H", "La", "La", "La", "La", "La", "La", "H", "H", "H", "H", "H", "H", "H", "H", "H", "H", "H", "H", "La", "La", "La", "La", "La", "La", "H", "H", "H", "H", "H", "H", "H", "H", "H", "H", "H", "H"], "cartesian_positions_angstrom": [[-4.308, 8.732, -17.91], [1.886, 4.357, -17.903], [-3.518, 3.263, -17.89], [-6.618, 5.457, -17.889], [-0.431, 1.084, -17.879], [-1.2, 6.536, -17.875], [-3.151, 10.362, -16.51], [3.035, 5.99, -16.5], [-0.025, 8.178, -16.494], [-5.464, 7.103, -16.483], [0.743, 2.724, -16.476], [-2.361, 4.884, -16.47], [-2.777, 7.642, -16.424], [-5.065, 4.362, -16.408], [-8.153, 6.555, -16.401], [-5.855, 9.821, -16.404], [0.362, 5.433, -16.393], [-1.98, 2.184, -16.388], [-1.602, 9.268, -14.981], [-4.69, 11.462, -14.971], [-3.917, 6.011, -14.945], [1.516, 7.08, -14.92], [-6.998, 8.193, -14.914], [-0.793, 3.803, -14.901], [-1.208, 6.546, -13.431], [-3.533, 3.262, -13.403], [-0.422, 1.061, -13.378], [-6.621, 5.427, -13.398], [-4.28, 8.738, -13.306], [1.906, 4.378, -13.281], [-5.442, 10.411, -10.972], [-2.314, 10.92, -10.615], [-3.934, 3.872, -10.564], [-4.466, 12.869, -9.748], [-6.857, 8.3, -9.497], [-4.803, 6.32, -9.367], [-2.302, 1.751, -9.422], [-2.469, 8.216, -9.369], [-0.024, 7.037, -8.689], [-4.68, 4.857, -6.878], [-4.658, 11.603, -7.036], [0.031, 4.867, -6.956], [-2.44, 9.823, -6.955], [-6.849, 9.773, -7.02], [-2.323, 3.25, -6.969], [-2.32, 8.201, -4.639], [-6.959, 8.201, -4.639], [-2.32, 1.64, -4.639], [-4.639, 6.561, -4.639], [-9.278, 6.561, -4.639], [0.0, 6.561, -4.639], [-4.639, 4.92, -2.32], [-4.639, 11.481, -2.32], [0.0, 4.92, -2.32], [-2.32, 9.841, -2.32], [-6.959, 9.841, -2.32], [-2.32, 3.28, -2.32], [-2.32, 8.201, 0.0], [-6.959, 8.201, 0.0], [-2.32, 1.64, 0.0], [-4.639, 6.561, 0.0], [-9.278, 6.561, 0.0], [0.0, 6.561, 0.0], [-4.639, 4.92, 2.32], [-4.639, 11.481, 2.32], [0.0, 4.92, 2.32], [-2.32, 9.841, 2.32], [-6.959, 9.841, 2.32], [-2.32, 3.28, 2.32], [-2.32, 8.201, 4.639], [-6.959, 8.201, 4.639], [-2.32, 1.64, 4.639], [-4.639, 6.561, 4.639], [-9.278, 6.561, 4.639], [0.0, 6.561, 4.639], [-4.686, 4.923, 6.976], [-4.577, 11.446, 6.904], [0.022, 4.979, 6.983], [-2.275, 9.662, 7.102], [-6.93, 9.888, 6.89], [-2.346, 3.334, 6.948], [-0.153, 0.25, 8.992], [-7.014, 8.222, 9.182], [0.024, 6.493, 9.478], [-2.376, 8.075, 9.553], [-2.401, 1.921, 9.472], [-4.814, 6.293, 9.594], [-1.622, 10.733, 10.725], [1.768, 4.0, 10.7], [-1.025, 4.073, 10.876], [-4.852, 11.372, 11.019], [3.988, 6.286, 13.29], [1.592, 2.845, 13.626], [1.005, 8.239, 13.643], [-1.46, 5.018, 13.667], [-2.215, 10.585, 13.731], [-4.542, 7.235, 13.801], [-1.795, 7.78, 15.224], [-4.939, 9.997, 15.238], [-4.119, 4.476, 15.282], [1.261, 5.577, 15.336], [-7.241, 6.729, 15.36], [-1.044, 2.312, 15.386], [-2.948, 6.135, 16.719], [-3.774, 11.601, 16.719], [-0.658, 9.398, 16.726], [-6.071, 8.381, 16.737], [2.423, 7.209, 16.759], [0.112, 3.967, 16.769], [-3.373, 8.892, 16.77], [-0.29, 6.679, 16.817], [2.823, 4.486, 16.818], [-5.675, 5.586, 16.83], [-2.603, 3.415, 16.866], [0.503, 1.236, 16.883], [-4.511, 7.242, 18.203], [-2.207, 10.507, 18.216], [3.979, 6.127, 18.235], [0.878, 8.319, 18.251], [-1.437, 5.055, 18.261], [1.667, 2.87, 18.27], [0.499, 1.211, 19.646], [-5.681, 5.594, 19.62], [-2.596, 3.398, 19.648], [2.826, 4.499, 19.656], [-3.366, 8.871, 19.626], [-0.274, 6.682, 19.654], [2.433, 7.23, 19.754], [-3.742, 11.597, 19.741], [-0.671, 9.426, 19.743], [0.107, 3.955, 19.765], [-6.054, 8.317, 19.743], [-2.995, 6.15, 19.744], [-4.903, 9.961, 21.147], [-1.822, 7.778, 21.144], [1.278, 5.589, 21.156], [-7.223, 6.681, 21.142], [-4.139, 4.502, 21.142], [-1.043, 2.306, 21.153], [-3.75, 11.604, 22.543], [-0.66, 9.418, 22.532], [2.445, 7.22, 22.553], [-6.064, 8.316, 22.545], [-2.98, 6.136, 22.547], [0.118, 3.944, 22.551], [2.828, 4.494, 22.656], [-3.368, 8.864, 22.654], [-0.28, 6.679, 22.648], [0.504, 1.206, 22.656], [-5.68, 5.596, 22.654], [-2.592, 3.408, 22.649]]}, "structure_relaxed_in_r2scan": {"lattice_angstrom": [[4.639, 6.561, 0.0], [-9.278, 6.561, 0.0], [5.183, -0.41, 41.937]], "species": ["La", "La", "La", "La", "La", "La", "H", "H", "H", "H", "H", "H", "H", "H", "H", "H", "H", "H", "La", "La", "La", "La", "La", "La", "Te", "Te", "Te", "Te", "Te", "Te", "Cd", "Cd", "Cd", "Cd", "Te", "Cd", "Te", "Te", "Cd", "Te", "Te", "Te", "Cd", "Cd", "Cd", "Te", "Te", "Te", "Cd", "Cd", "Cd", "Te", "Te", "Te", "Cd", "Cd", "Cd", "Te", "Te", "Te", "Cd", "Cd", "Cd", "Te", "Te", "Te", "Cd", "Cd", "Cd", "Te", "Te", "Te", "Cd", "Cd", "Cd", "Te", "Te", "Te", "Cd", "Cd", "Cd", "Cd", "Te", "Cd", "Te", "Te", "Cd", "Cd", "Cd", "Cd", "Te", "Cd", "Te", "Te", "Te", "Te", "Te", "La", "La", "La", "La", "La", "La", "H", "H", "H", "H", "H", "H", "H", "H", "H", "H", "H", "H", "La", "La", "La", "La", "La", "La", "H", "H", "H", "H", "H", "H", "H", "H", "H", "H", "H", "H", "La", "La", "La", "La", "La", "La", "H", "H", "H", "H", "H", "H", "H", "H", "H", "H", "H", "H"], "cartesian_positions_angstrom": [[-4.297, 8.731, -17.946], [1.883, 4.36, -17.933], [-3.519, 3.264, -17.929], [-6.616, 5.454, -17.917], [-0.433, 1.083, -17.924], [-1.202, 6.542, -17.907], [-3.156, 10.369, -16.468], [3.038, 5.996, -16.469], [-0.024, 8.182, -16.452], [-5.47, 7.113, -16.449], [0.747, 2.726, -16.448], [-2.358, 4.886, -16.439], [-2.772, 7.651, -16.382], [-5.061, 4.358, -16.371], [-8.155, 6.555, -16.366], [-5.853, 9.824, -16.373], [0.367, 5.435, -16.358], [-1.98, 2.181, -16.359], [-1.602, 9.271, -14.991], [-4.696, 11.462, -14.964], [-3.909, 6.013, -14.977], [1.514, 7.078, -14.935], [-7.0, 8.204, -14.921], [-0.796, 3.81, -14.925], [-1.213, 6.548, -13.387], [-3.534, 3.264, -13.395], [-0.421, 1.068, -13.354], [-6.616, 5.436, -13.396], [-4.28, 8.744, -13.285], [1.899, 4.383, -13.256], [-5.446, 10.424, -10.996], [-2.347, 10.982, -10.63], [-3.929, 3.929, -10.582], [-4.516, 12.858, -9.704], [-6.884, 8.26, -9.511], [-4.779, 6.328, -9.346], [-2.278, 1.738, -9.451], [-2.433, 8.23, -9.39], [0.003, 7.02, -8.737], [-4.672, 4.855, -6.859], [-4.663, 11.571, -7.012], [0.03, 4.867, -6.967], [-2.427, 9.82, -6.97], [-6.861, 9.749, -7.041], [-2.326, 3.228, -6.997], [-2.32, 8.201, -4.639], [-6.959, 8.201, -4.639], [-2.32, 1.64, -4.639], [-4.639, 6.561, -4.639], [-9.278, 6.561, -4.639], [0.0, 6.561, -4.639], [-4.639, 4.92, -2.32], [-4.639, 11.481, -2.32], [0.0, 4.92, -2.32], [-2.32, 9.841, -2.32], [-6.959, 9.841, -2.32], [-2.32, 3.28, -2.32], [-2.32, 8.201, 0.0], [-6.959, 8.201, 0.0], [-2.32, 1.64, 0.0], [-4.639, 6.561, 0.0], [-9.278, 6.561, 0.0], [0.0, 6.561, 0.0], [-4.639, 4.92, 2.32], [-4.639, 11.481, 2.32], [0.0, 4.92, 2.32], [-2.32, 9.841, 2.32], [-6.959, 9.841, 2.32], [-2.32, 3.28, 2.32], [-2.32, 8.201, 4.639], [-6.959, 8.201, 4.639], [-2.32, 1.64, 4.639], [-4.639, 6.561, 4.639], [-9.278, 6.561, 4.639], [0.0, 6.561, 4.639], [-4.688, 4.932, 6.954], [-4.58, 11.45, 6.904], [0.024, 4.972, 6.953], [-2.27, 9.667, 7.113], [-6.93, 9.872, 6.91], [-2.352, 3.347, 6.935], [-0.131, 0.257, 9.002], [-6.997, 8.233, 9.213], [0.039, 6.483, 9.446], [-2.355, 8.07, 9.579], [-2.386, 1.937, 9.453], [-4.799, 6.284, 9.606], [-1.527, 10.716, 10.769], [1.757, 4.067, 10.674], [-1.04, 4.092, 10.864], [-4.87, 11.399, 11.033], [3.964, 6.339, 13.304], [1.589, 2.846, 13.616], [1.028, 8.205, 13.614], [-1.454, 4.989, 13.655], [-2.238, 10.568, 13.756], [-4.557, 7.237, 13.778], [-1.799, 7.751, 15.236], [-4.956, 9.987, 15.275], [-4.121, 4.462, 15.278], [1.263, 5.563, 15.397], [-7.25, 6.728, 15.389], [-1.042, 2.303, 15.442], [-2.952, 6.12, 16.68], [-3.78, 11.603, 16.694], [-0.653, 9.39, 16.693], [-6.075, 8.373, 16.718], [2.426, 7.207, 16.739], [0.105, 3.962, 16.757], [-3.37, 8.875, 16.743], [-0.304, 6.673, 16.8], [2.825, 4.481, 16.813], [-5.667, 5.579, 16.789], [-2.622, 3.416, 16.835], [0.507, 1.225, 16.867], [-4.519, 7.236, 18.25], [-2.208, 10.505, 18.251], [3.974, 6.131, 18.276], [0.878, 8.312, 18.297], [-1.442, 5.046, 18.296], [1.66, 2.86, 18.32], [0.495, 1.209, 19.653], [-5.681, 5.587, 19.609], [-2.606, 3.399, 19.647], [2.826, 4.5, 19.659], [-3.364, 8.872, 19.615], [-0.281, 6.683, 19.651], [2.431, 7.226, 19.755], [-3.745, 11.593, 19.733], [-0.673, 9.424, 19.733], [0.104, 3.954, 19.764], [-6.054, 8.316, 19.74], [-2.996, 6.147, 19.736], [-4.908, 9.961, 21.146], [-1.827, 7.778, 21.143], [1.27, 5.588, 21.158], [-7.228, 6.68, 21.135], [-4.146, 4.5, 21.145], [-1.048, 2.307, 21.153], [-3.758, 11.61, 22.548], [-0.666, 9.418, 22.54], [2.444, 7.22, 22.553], [-6.07, 8.318, 22.549], [-2.982, 6.14, 22.557], [0.11, 3.948, 22.556], [2.83, 4.499, 22.658], [-3.367, 8.866, 22.659], [-0.287, 6.684, 22.653], [0.502, 1.203, 22.656], [-5.688, 5.597, 22.659], [-2.597, 3.412, 22.652]]}}], "notes_on_the_results": {"notes": ["in cells 1, 2 and 3 the two interfaces together are rich in the semiconductor's anions, as the search could choose among a face's endings and add atoms; a real contact with fewer to draw on could have another barrier", "at electron barriers under 0.12 eV the Fermi level is inside r²SCAN's own conduction band, whose electrons may hold the barrier up", "in 2 of its 3 cells the two crystals have mixed, so the interface isn't abrupt: the barrier there is that of the mixed layer found, and not of the contact's own crystal and face, and the interface energy includes the heat of that reaction, as far as this thin cell and short search let it go", "the search could add or remove atoms at the chemical potentials given, as if from a reservoir, and the interface energy includes what that gained; had the two crystals been their only source, with pure elements left over, the same cells would give −0.05 J/m², or less if those elements reacted in turn", "the calculated gap is 0.2 to 0.4 eV narrower than the measured one"]}, "run_times": ["structure search with the learned potential PET-MAD, 3 runs (99 to 151 atoms): 553 to 1,213 s each on 16 vCPUs (AMD EPYC).", "r²SCAN relaxation in our DFT code, 3 runs (99 to 151 atoms): 168 to 241 s each on 16 vCPUs (AMD EPYC, Intel Xeon).", "r²SCAN single point in our DFT code (137 atoms): 910 s on 16 vCPUs (Intel Xeon).", "r²SCAN single point in our DFT code, 2 runs (99 to 151 atoms): 180 to 539 s each on 16 vCPUs (Intel Xeon)."]}